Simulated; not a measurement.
{"formula": "SrLa2SbN", "space_group": "P4/mmm", "property": "optical response and colour of a metal", "method": {"name": "r²SCAN+rVV10", "program": "dft", "known_error": "In our tests on 21 metals, its reflectance near 633 nm missed the measured one by 4 percentage points in the median, but by 19 to 28 in copper, TiN and AuAl₂, and in an earlier test by 38 in VN."}, "notes": ["The spectrum is that of independent particles, without local fields or spin–orbit coupling. The free electrons' damping isn't calculated, but taken as 0.1 eV. The transitions between bands are smeared by 0.1 eV, and their lifetimes, which would smooth peaks and dips, are left out.", "A reflectance is a flat surface's at normal incidence, and the colour is that of its mirror reflection in daylight. They and ε are means over polarisations. The film is free-standing and has that mean ε, and the sunlight is AM1.5G. The sphere is far smaller than the wavelength, and a value for a range is a mean over photon energy. The dip is the lowest clear local minimum from 390 to 750 nm, and its place is only rough.", "r²SCAN+rVV10 misplaces the f levels of La, so the transitions from or to them are unreliable.", "The lowest plasmon is taken as the first energy at which ε₁ rises through zero with an ε₂ under 2, or under 5 if that zero is sharp. The strongest peak of energy loss can lie far higher. Over 8 eV ε₁ often grazes zero, so the plasmon can be many eV wide, and another zero could have counted. Its energy hasn't been tested against measurement."], "values": {"unscreened_plasma_energy_of_free_electrons_eV": 4.39, "polarisation_of_plasmon_and_onset": "none, as they are those of the mean ε", "lowest_plasmon_eV": 10.86, "interband_onset_eV": null, "reflectance_percent": {"450 nm": 30, "550 nm": 12, "633 nm": 24, "650 nm": 29}, "permittivity_at_633_nm": {"ε1": 0.12, "ε2": 2.9}, "dip_in_reflectance": {"wavelength_nm": 570, "reflectance_percent": 10}, "interband_ε2": {"0.5 eV": 24, "0.75 eV": 22, "1 eV": 11, "1.25 eV": 8.1, "1.5 eV": 4.6, "2 eV": 2.5, "3 eV": 8.2, "5 eV": 7.7}, "colour_CIELAB": {"L*": 46, "a*": 17, "b*": -25, "C*": 30}, "sunlight_absorbed_by_an_opaque_piece_percent": 53, "daylight_through_a_10_nm_film_percent": 78, "width_of_hyperbolic_range_eV": 0.0, "absorption_of_a_small_sphere_in_water_um2_per_um3": {"400 to 700 nm": 14, "700 to 1350 nm": 18}, "mean_interband_ε2_from_800_to_2500_nm": 13}, "structure": {"cell": {"a": 5.035, "c": 5.186}, "sites": [["Sr", "1a", 0, 0, 0], ["La", "2e", 0, 0.5, 0.5], ["Sb", "1c", 0.5, 0.5, 0], ["N", "1b", 0, 0, 0.5]], "relaxed_in": "r²SCAN+rVV10", "starting_structure": "a calculated one from the Alexandria database"}, "ground_state": {"method": "r²SCAN+rVV10", "program": "dft", "energy_above_hull_meV_per_atom": 104, "magnetic_order": "none"}, "notes_on_the_results": {"notes": ["The mean ε₁ first rises through zero at 1.95 eV, but with an ε₂ of 2.9 that is too damped to count as a plasmon. With such a loss a zero counts only if its width is under a fifth of its energy, and this one's width is 0.52 eV. The lowest zero that is sharp, or has little loss, is the plasmon at 10.86 eV. By axis, the lowest plasmons are: none under 8 eV (a zero at 1.99 eV is too damped) across c and 7.48 eV (a zero at 1.88 eV is too damped) along c.", "Up to 8 eV, the mean ε₂ of the transitions between bands has a local peak of 12 at 3.6 eV. It is already over 1 at 0.3 eV, the lowest energy that is looked at, so no onset is given. A clear window, in which it stays under 1 just above the plasmon, is looked for only where the plasmon lies under 5 eV.", "At 633 nm, by axis, ε is −0.35 + 2.9i across c and 1.1 + 2.9i along c. Depending on the polarisation, it reflects 27% across c and 18% along c, a contrast of 9 points.", "Between 0.5 and 5 eV, a small sphere of it in water absorbs with its most prominent peak at 1.84 eV, where its cross-section for each volume is 38 μm² per μm³ and ε is −1.6 + 3.8i for the polarisation that absorbs most. By 5 eV that cross-section has risen further, to 62. The sphere's plasmon needs ε₁ near −3.5 and a small ε₂.", "From 7.67 eV to 8 eV, the highest that is looked at, ε₁ is negative for one polarisation and positive for another, and that is the widest of several such stretches. But to count as hyperbolic it has to be larger in size than ε₂ in both, and no such range is 0.05 eV wide. Within that stretch it comes nearest at 7.99 eV, where ε is −2.2 + 5.0i across c and 1.4 + 1.9i along c."]}, "run_times": {"this_property": ["r²SCAN+rVV10 single point with independent-particle optics (5 atoms, 432 k-points, 96 bands, k·p interpolation between the k-points): 51 s on 4 vCPUs (AMD EPYC)."]}}